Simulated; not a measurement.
{"formula": "La2Ni4ZnSn3", "space_group": "P-4m2", "property": "optical response and colour of a metal", "method": {"name": "r²SCAN", "program": "dft", "known_error": "In our tests on 21 metals, its reflectance near 633 nm missed the measured one by 4 percentage points in the median, but by 19 to 28 in copper, TiN and AuAl₂, and in an earlier test by 38 in VN."}, "notes": ["The spectrum is that of independent particles, without local fields or spin–orbit coupling. The free electrons' damping isn't calculated, but taken as 0.1 eV. The transitions between bands are smeared by 0.1 eV, and their lifetimes, which would smooth peaks and dips, are left out.", "A reflectance is a flat surface's at normal incidence, and the colour is that of its mirror reflection in daylight. They and ε are means over polarisations. The film is free-standing and has that mean ε, and the sunlight is AM1.5G. The sphere is far smaller than the wavelength, and a value for a range is a mean over photon energy.", "r²SCAN misplaces the f levels of La, so the transitions from or to them are unreliable.", "The lowest plasmon is taken as the first energy at which ε₁ rises through zero with an ε₂ under 2, or under 5 if that zero is sharp. The strongest peak of energy loss can lie far higher. Over 8 eV ε₁ often grazes zero, so the plasmon can be many eV wide, and another zero could have counted. Its energy hasn't been tested against measurement."], "structure": {"cell": {"a": 4.44, "c": 9.956}, "sites": [["La", "2g", 0, 0.5, 0.2447], ["Ni", "1a", 0, 0, 0], ["Ni", "1b", 0.5, 0.5, 0], ["Ni", "2g", 0, 0.5, 0.6188], ["Zn", "1c", 0.5, 0.5, 0.5], ["Sn", "1d", 0, 0, 0.5], ["Sn", "2g", 0, 0.5, 0.8729]], "relaxed_in": "r²SCAN", "starting_structure": "a calculated one from the Alexandria database"}, "values": {"unscreened_plasma_energy_of_free_electrons_eV": 3.72, "least_unscreened_plasma_energy_over_polarisations_eV": 3.07, "polarisation_of_plasmon_and_onset": "across c", "lowest_plasmon_eV": 13.36, "interband_onset_eV": null, "reflectance_percent": {"450 nm": 43, "550 nm": 45, "633 nm": 52, "650 nm": 53}, "permittivity_at_633_nm": {"ε1": -3.0, "ε2": 13}, "interband_ε2": {"0.5 eV": 70, "0.75 eV": 32, "1 eV": 22, "1.25 eV": 19, "1.5 eV": 19, "2 eV": 12, "3 eV": 9.2, "5 eV": 7.6}, "plasmonic_quality_−ε1/ε2_at_633_nm": 0.23, "colour_CIELAB": {"L*": 73, "a*": 5, "b*": 4, "C*": 6}, "sunlight_absorbed_by_an_opaque_piece_percent": 44, "daylight_through_a_10_nm_film_percent": 37, "width_of_hyperbolic_range_eV": 0.0, "absorption_of_a_small_sphere_in_water_um2_per_um3": {"400 to 700 nm": 22, "700 to 1350 nm": 7.2}, "mean_interband_ε2_from_800_to_2500_nm": 27}, "ground_state": {"method": "r²SCAN", "program": "dft", "energy_above_hull_meV_per_atom": 26, "magnetic_order": "none"}, "notes_on_the_results": {"notes": ["The free electrons' plasma energy is 3.72 eV (4.0 across c and 3.1 along c). The plasmon is given for light polarised across c, where the crystal conducts best. That polarisation's ε₁ first rises through zero at 3.08 eV, but with an ε₂ of 8.3 that is too damped to count as a plasmon. The lowest zero that is sharp, or has little loss, is the plasmon at 13.36 eV.", "Up to 8 eV, the mean ε₂ of the transitions between bands has local peaks of 11 at 3.9 eV and 8.6 at 6.1 eV. For light polarised across c, the ε₂ of the transitions between bands is already over 1 at 0.3 eV, the lowest energy that is looked at, so no onset is given. A clear window, in which it stays under 1 just above the plasmon, is looked for only where the plasmon lies under 5 eV.", "Between 0.5 and 5 eV, a small sphere of it in water absorbs with its most prominent peak at 3.12 eV, where its cross-section for each volume is 32 μm² per μm³ and ε is 0.29 + 8.0i for the polarisation that absorbs most. By 5 eV that cross-section has risen further, to 65. The sphere's plasmon needs ε₁ near −3.5 and a small ε₂.", "From 2.19 eV to 3.07 eV, ε₁ is negative for one polarisation and positive for another, and that is the widest of several such stretches. But to count as hyperbolic it has to be larger in size than ε₂ in both, and no such range is 0.05 eV wide. Within that stretch it comes nearest at 2.28 eV, where ε is −1.9 + 13i across c and 1.7 + 7.6i along c."]}, "run_times": {"this_property": ["r²SCAN single point with independent-particle optics (10 atoms, 294 k-points, 147-point k-mesh for the optics, 178 bands, k·p interpolation between the k-points): 2.1 min on 4 vCPUs (AMD EPYC)."]}}